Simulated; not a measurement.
{"formula": "Pd3AuGa", "space_group": "P-1", "property": "electric field gradients and quadrupole couplings", "method": {"name": "r²SCAN", "program": "our DFT code", "known_error": "These runs use's own PAW data, which differ from the ground state's."}, "notes": ["The gradients are for atoms at rest. Vzz is the tensor's principal value of largest size. A coupling is the size of eQVzz/h, for the isotope's tabulated quadrupole moment Q (Stone, IAEA, INDC(NDS)-0833, 2021). A site's number counts its element's sites in the structure's order.", "Spin–orbit coupling is left out, which can move the gradients at and beside Au. In our tests it moved some heavy elements' by next to nothing, and Bi's in Bi₂Se₃ by over half."], "caution": "Some of these results are doubtful; see the notes after them.", "structure": {"cell": {"a": 4.793, "b": 4.814, "c": 7.308, "alpha": 78.23, "beta": 76.24, "gamma": 71.66}, "sites": [["Pd", "2i", 0.0288, 0.272, 0.3852], ["Pd", "2i", 0.1939, 0.1952, 0.9936], ["Pd", "2i", 0.4639, 0.2282, 0.6017], ["Au", "2i", 0.4148, 0.679, 0.8186], ["Ga", "2i", 0.103, 0.7824, 0.2499]], "relaxed_in": "r²SCAN", "starting_structure": "a calculated one from the Alexandria database"}, "values": {"sites": {"Pd1": {"Vzz_1e21_V_per_m2": -3.74, "asymmetry": 0.3, "isotope": "105Pd", "quadrupole_coupling_size_MHz": 59.7, "highest_NQR_line_MHz": 17.6}, "Pd2": {"Vzz_1e21_V_per_m2": 2.48, "asymmetry": 0.7, "isotope": "105Pd", "quadrupole_coupling_size_MHz": 39.6, "highest_NQR_line_MHz": 11.0}, "Pd3": {"Vzz_1e21_V_per_m2": 3.01, "asymmetry": 1.0, "isotope": "105Pd", "quadrupole_coupling_size_MHz": 48.0, "highest_NQR_line_MHz": 12.7}, "Au": {"Vzz_1e21_V_per_m2": 7.22, "asymmetry": 0.97, "isotope": "197Au", "quadrupole_coupling_size_MHz": 95.5, "highest_NQR_line_MHz": 54.7}, "Ga": {"Vzz_1e21_V_per_m2": 6.01, "asymmetry": 0.15, "isotope": "69Ga", "quadrupole_coupling_size_MHz": 24.9, "highest_NQR_line_MHz": 12.5}}}, "ground_state": {"method": "r²SCAN", "program": "our DFT code", "energy_above_hull_meV_per_atom": 43, "magnetic_order": "none"}, "notes_on_the_results": {"notes": ["By Löwdin's projections in our DFT code, Au's d orbitals hold 9.69 electrons, and dxy + dx²−y² − (dxz + dyz)/2 − dz² is +0.01, with z along the axis of Vzz. These counts move charge from anions to cations, so they compare only between sites with like neighbours, and to about 0.03 electron. A positive imbalance makes Vzz more positive, but uneven p orbitals, which aren't counted, often outweigh it.", "The gradient at Pd1, Pd2 and Pd3 is what is left of large parts that cancel. In our repeats of gradients over 0.3 × 10²¹ V/m² that passed our other checks, our DFT code's and VASP's sizes differed by over a quarter at 3 of 36 sites of Pd.", "The gradient at Au is less sure than the known error says. Those of linear gold(I) were 11 to 38% too small, and those of square-planar gold(III) up to 1.9 mm/s off, most of all where the measured one is near zero.", "At Pd1, Pd2, Pd3 and Ga, a coarser mesh of k-points may change the gradient by up to a quarter, or by 0.04 × 10²¹ V/m² where it is small.", "Where the asymmetry is near 1, Vzz's sign and axis say little."]}, "run_times": {"this_property": ["Our DFT code, r²SCAN single point with electric field gradients (10 atoms, 2,754 k-points): 83 s on 16 vCPUs (Intel Xeon).", "Our DFT code, r²SCAN single point with electric field gradients on a coarser k-mesh as a check (10 atoms, 1,274 k-points): 82 s on 16 vCPUs (Intel Xeon).", "Our DFT code, r²SCAN single point (10 atoms, 660 k-points): 32 s on 16 vCPUs (AMD EPYC).", "Together these used 53 vCPU-minutes."]}}